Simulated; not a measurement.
{"formula": "YMnGe", "space_group": "P4/nmm", "property": "orbital make-up of the electronic states", "method": {"name": "r²SCAN, with Löwdin's projections of the states", "program": "our DFT code", "known_error": "In our tests on 61 crystals, our DFT code and VASP agreed within 0.05 eV on a centre and 1 point on a share nine times in ten, but another choice of orbitals often changes a share by 10 to 60% of itself, and typically moves a centre by 0.1 eV, or by 0.3 for an early metal's d and 0.7 for a metal's p."}, "notes": ["Our DFT code projects the states on free atoms' orbitals, made orthogonal by Löwdin's method, and our own script averages over energy, so counts and shares are approximate.", "A shell's centre is the mean energy of the middle 80% of its filled states, over all its element's atoms, and its marks are the means around their 10% and 90% points. Its count includes its share of the bonds, so a formally empty shell has one too.", "Energies are from the Fermi level, and states are counted down to −12 eV, or −17 for Y 4d, Ge 4s and Ge 4p. A shell may have gaps between its marks, so its centre is a mean and needn't be a level. Weight in a distant band can pull a mark far out, and the centre too.", "Densities of states are of both spins, and are converged to about 5%, except beside narrow peaks and in dips. Those at the Fermi level are averaged over about 0.1 eV, so beside a steep edge they take in its tail.", "The rest of the states lies in shells that aren't named, such as most elements' outer s, or in no orbital, as between the atoms. Most metals' empty p shells aren't projected on, so their neighbours' counts and shares take in part of that weight.", "The d shell of Y is wide enough to take in part of the neighbours' states, so its weight in the filled states and at the Fermi level can be too high.", "The remaining notes are on the crystal's structure and ground state.", "r²SCAN can give a metal moments that are too large, or that the real one lacks, and can choose the wrong order.", "r²SCAN's large moments on Mn made several metals' volumes over 5% too large in our tests."], "structure": {"origin_choice": 2, "cell": {"a": 4.075, "c": 7.236}, "sites": [["Y", "2c", 0.25, 0.25, 0.3481], ["Mn", "2a", 0.75, 0.25, 0], ["Ge", "2c", 0.25, 0.25, 0.7725]], "relaxed_in": "r²SCAN", "starting_structure": "a calculated one from the Alexandria database"}, "values": {"filled_shells": {"Y 4d": {"electrons_per_atom": 2.1, "centre_eV": -2.14, "lower_mark_eV": -6.8, "upper_mark_eV": -0.3}, "Mn 3d": {"electrons_per_atom": 5.5, "centre_eV": -3.41, "lower_mark_eV": -4.5, "upper_mark_eV": -1.4}, "Ge 4s": {"electrons_per_atom": 1.4, "centre_eV": -9.09, "lower_mark_eV": -9.9, "upper_mark_eV": -6.1}, "Ge 4p": {"electrons_per_atom": 3.5, "centre_eV": -2.84, "lower_mark_eV": -4.8, "upper_mark_eV": -1.2}}, "states_at_the_fermi_level_per_eV_per_atom": 0.25, "mean_states_per_eV_per_atom_in_ranges_from_the_fermi_level": {"−1.5 to 0 eV": 0.48, "−0.3 to 0 eV": 0.47, "0 to 0.3 eV": 0.38, "0 to 1.5 eV": 0.74}, "shares_at_the_fermi_level_percent": {"Y 4d": 43, "Mn 3d": 41, "Ge 4p": 5, "the rest": 10}, "states_at_the_fermi_level_per_eV_per_atom_of_its_element": {"Y 4d": 0.33, "Mn 3d": 0.31, "Ge 4s": 0.004, "Ge 4p": 0.041}}, "ground_state": {"method": "r²SCAN", "program": "our DFT code", "energy_above_hull_meV_per_atom": 0, "magnetic_order": "antiferromagnetic"}, "notes_on_the_results": {"notes": ["Within 1.5 eV of the Fermi level the density of states, per eV and atom and averaged over about 0.1 eV, is highest (1.12) at the upper end of that range. Within 1.5 eV of the Fermi level it is lowest (0.24) at +0.05 eV."]}, "run_times": {"this_property": ["Our DFT code, r²SCAN single point with density of states (6 atoms, 405 k-points, 2,304-point k-mesh for the density of states, spin-polarised): 50 s on 16 vCPUs (Intel Xeon)."]}}